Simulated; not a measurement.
{"formula": "LiSr2Pt2Al", "space_group": "Ibam", "property": "relaxed structure and formation energy", "method": {"name": "r²SCAN", "program": "our DFT code", "known_error": "On alloys and other crystals with few anions or none in our tests, it missed measured formation enthalpies by 0.05 eV per atom and volumes by 1.5% on average. Its competing phases and elements may have used any of our builds. Put on one zero, their energies agreed within 0.13 meV per atom in nine of ten, but about one magnetic run in fifty ended in another state."}, "notes": ["A learned potential took the relaxation's first steps, and DFT finished it. No distortion of lower symmetry was looked for, except any that an order of spins or orbitals brings, so the crystal may be unstable against one.", "The values with spin–orbit coupling rest on a further run, with no atom moved. All the others leave it out. In our tests on six compounds, our DFT code and VASP differed by 0.01 eV per atom on average in the coupling's effect on the formation energy.", "The hull is built from a list of measured and predicted phases of these elements, in the same method. Most of those were relaxed by a learned potential and then loosely by DFT, which in a few left the potential's cell as it was.", "In our tests the cohesive energies of 22 transition metals missed by 0.4 eV per atom on average, and a compound carries its elements' errors in proportion.", "The states at the Fermi level are averaged over about 0.1 eV.", "The formation energy is relative to bcc Li, fcc Sr (ferromagnetic in r²SCAN, unlike the real metal; the moments lower that metal by about 8 meV per Sr atom), fcc Pt and fcc Al.", "Our list of phases has no other structure of this formula, so none was compared."], "structure": {"cell": {"a": 6.087, "b": 14.665, "c": 6.218}, "sites": [["Li", "4a", 0, 0, 0.25], ["Sr", "8j", 0.2325, 0.1695, 0], ["Pt", "8j", 0.2194, 0.4008, 0], ["Al", "4b", 0.5, 0, 0.25]], "relaxed_in": "r²SCAN", "before_relaxation": {"source": "a calculated one from the Alexandria database", "space_group": "Ibam", "cell": {"a": 6.112, "b": 14.903, "c": 6.187}, "sites": [["Li", "4a", 0, 0, 0.25], ["Sr", "8j", 0.2344, 0.1697, 0], ["Pt", "8j", 0.2216, 0.4002, 0], ["Al", "4b", 0.5, 0, 0.25]]}}, "values": {"formation_energy_eV_per_atom": -0.825, "energy_above_hull_meV_per_atom": 0, "cohesive_energy_eV_per_atom": 4.18, "band_gap_eV": 0.0, "states_at_fermi_level_per_eV_per_atom": 0.32, "unenhanced_sommerfeld_coefficient_mJ_per_K2_per_mol_of_atoms": 0.76, "density_g_per_cm3": 7.17, "volume_Å3_per_atom": 23.13, "magnetic_order": "none", "formation_energy_with_spin_orbit_eV_per_atom": -0.798, "band_gap_with_spin_orbit_eV": 0.0, "states_at_fermi_level_with_spin_orbit_per_eV_per_atom": 0.24, "dimensions_of_bonding": 3, "is_polar": false, "nearest_neighbours_Å": {"Pt–Al": 2.51, "Li–Pt": 2.73, "Sr–Pt": 3.14}, "neighbours": {"Li": "4 Pt at 2.73 Å, 2 Al at 3.04 Å, 2 Li at 3.11 Å and 4 Sr at 3.26 Å [distorted cuboctahedron]", "Sr": "5 Pt (1 at 3.14, 3 at 3.29 and 1 at 3.39 Å), 2 Li at 3.26 Å, 2 Al at 3.35 Å and 4 Sr (2 at 3.85 and 2 at 3.91 Å)", "Pt": "2 Al at 2.51 Å, 2 Li at 2.73 Å and 5 Sr (1 at 3.14, 3 at 3.29 and 1 at 3.39 Å)", "Al": "4 Pt at 2.51 Å, 2 Li at 3.04 Å, 2 Al at 3.11 Å and 4 Sr at 3.35 Å [distorted cuboctahedron]"}, "shortest_distances_of_other_pairs_Å": {"Pt–Pt": 3.95}, "lowest_mixture_of_other_formulas": [{"formula": "Sr2Pt2Al", "space_group": "C2/c", "share_of_atoms": 0.417, "formation_energy_eV_per_atom": -0.971, "structure_is_by_analogy": true}, {"formula": "Li2PtAl", "space_group": "F-43m", "share_of_atoms": 0.333, "formation_energy_eV_per_atom": -0.728, "structure_is_from": "the Materials Project"}, {"formula": "Sr2Pt", "space_group": "Fm-3m", "share_of_atoms": 0.25, "formation_energy_eV_per_atom": -0.714, "structure_is_from": "Alexandria"}], "energy_above_that_mixture_meV_per_atom": 0}, "notes_on_the_results": {"notes": ["The relaxed crystal is itself among the listed phases, one from Alexandria.", "No lower state came from starting with parallel spins."]}, "run_times": {"relaxation_and_ground_state": ["The learned potential PET-MAD, first guess at the structure, which DFT may not use (12 atoms): 13 s on 4 vCPUs (AMD EPYC).", "Our DFT code, r²SCAN single point, 4 runs (12 atoms): from 8 s (120 k-points, light settings) to 21 s (120 k-points, spin-polarised, light settings) on 4 vCPUs (Intel Xeon), summing to 57 s.", "Our DFT code, r²SCAN single point (12 atoms, 320 k-points): 10 s on 16 vCPUs (Intel Xeon).", "Our DFT code, r²SCAN relaxation (12 atoms, 147 k-points, 5 steps): 12 s on 16 vCPUs (Intel Xeon).", "Our DFT code, r²SCAN single point with band energies (12 atoms, 160 k-points, bands at 169 k-points): 23 s on 16 vCPUs (Intel Xeon).", "Our DFT code, r²SCAN single point with density of states (12 atoms, 64 k-points, 512-point k-mesh for the density of states): 18 s on 16 vCPUs (Intel Xeon).", "Our DFT code, r²SCAN+SOC single point with density of states (12 atoms, 64 k-points, 512-point k-mesh for the density of states): 25 s on 16 vCPUs (Intel Xeon).", "Together these used 28 vCPU-minutes."]}}